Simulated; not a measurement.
{"formula": "Na2CaZrSe4", "space_group": "P2/m", "property": "refractive index and optical absorption", "method": {"name": "r²SCAN+rVV10 by independent particles, moved to HSE06's gap, without excitons, local fields, phonons or spin–orbit coupling", "program": "dft", "known_error": "In our tests on 54 crystals with direct gaps over 1.2 eV, it missed the refractive index measured below the gap by 3% on average, while Abbe numbers were about a quarter too high, and absorption near the edge was often only half the measured."}, "notes": ["The onsets share the error of HSE06's gap. In our tests on 150 semiconductors to which it gave 1 to 4 eV, HSE06 missed the measured gap by 0.3 eV on average, and was up to about 1 eV too narrow in ionic ones."], "caution": "Some of these results are doubtful; see the notes after them.", "values": {"refractive_index_at_long_wavelengths": 2.55, "electronic_permittivity": 6.48, "refractive_index_at_589_nm": 2.82, "refractive_index_at_589_nm_by_polarisation": {"at 42° from c": 2.61, "along b": 2.87, "at 24° from a": 2.98}, "birefringence_at_long_wavelengths": 0.235, "birefringence_at_589_nm": 0.373, "abbe_number": null, "onset_of_direct_absorption_at_1_per_μm_eV": 1.62, "onset_above_band_gap_eV": 0.21, "onset_of_direct_absorption_at_10_per_μm_eV": 2.82, "direct_absorption_at_589_nm_per_μm": 2.8, "efficiency_of_an_ideal_solar_cell_0.5_μm_thick_by_direct_absorption_percent": 24.5}, "structure": {"cell": {"a": 7.055, "b": 4.015, "c": 7.195, "beta": 108.29}, "sites": [["Na", "1a", 0, 0, 0], ["Na", "1e", 0.5, 0.5, 0], ["Ca", "1f", 0, 0.5, 0.5], ["Zr", "1g", 0.5, 0, 0.5], ["Se", "2m", 0.2654, 0, 0.7299], ["Se", "2n", 0.2749, 0.5, 0.2745]], "relaxed_in": "r²SCAN+rVV10", "starting_structure": "a calculated one from the Alexandria database"}, "ground_state": {"method": "r²SCAN+rVV10", "program": "dft", "energy_above_hull_meV_per_atom": 26, "magnetic_order": "none"}, "notes_on_the_results": {"notes": ["Every transition is moved up by 0.46 eV, which makes the least direct gap 1.41 eV, as in HSE06. That is also its band gap.", "The transition across r²SCAN+rVV10's least direct gap, at Γ, is weak: its Kane energy 2|p|²/m is 0.17 eV, as a mean over polarisations. The first transition at that point whose mean Kane energy is 1 eV or more lies 1.30 eV higher.", "Some polarisation reaches 1 per μm at 1.47 eV, and at 2.70 eV all of them do, a spread of 1.24 eV. The first polarisation lies along b and the last at 13° from c, 90° apart. In between, the strongest absorption falls back to 1.6 per μm, at 2.39 eV.", "Up to 8 eV, the mean ε₂, smoothed by 0.1 eV, has peaks of 0.66 at 2.1 eV, 11 at 3.2 eV and 7.6 at 5.8 eV.", "Light of 589 nm lies above the direct gap, so the index there is the real part of a complex one, which we haven't tested and which can change fast with the wavelength. The mean index rises by 0.3548 from 656 to 486 nm, for an Abbe number of 5.1, which doesn't count, since the crystal absorbs at or near those wavelengths.", "Sunlight (AM1.5G) offers 32.3 mA/cm² above the band gap of 1.41 eV, of which a film 500 nm thick on a mirror, with no reflection at its front, absorbs 24.0. With only the radiative loss of a perfect absorber with that gap, a film's efficiency would be 24.5%.", "Spin–orbit coupling, which is left out, narrows the band gap by 0.07 eV, and may move the onsets by as much.", "The remaining notes are on the crystal's structure and ground state.", "At its size, the gap in r²SCAN+rVV10 is typically 20 to 40% too narrow, by our tests, and can be under half the real one."]}, "run_times": {"this_property": ["HSE06 single point with band energies (8 atoms, 80 k-points, bands at 3 k-points): 12 s on 16 vCPUs (AMD EPYC).", "r²SCAN+rVV10 single point with independent-particle optics (8 atoms, 168 k-points, 84-point k-mesh for the optics, 99 bands, k·p interpolation between the k-points): 1.7 min on 4 vCPUs (Intel Xeon).", "r²SCAN+rVV10 single point with independent-particle optics (8 atoms, 168 k-points, 1 k-point for the optics, 23 empty bands): 55 s on 4 vCPUs (Intel Xeon).", "Together these used 14 vCPU-minutes."]}}